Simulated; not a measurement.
{"formula": "Sr4Se3S", "space_group": "R-3m", "property": "point defect", "of": {"defect": "Se on S's site"}, "method": {"name": "r²SCAN+rVV10 supercell at one k-point, searched from several starting structures in PBEsol, corrected for its size, and set against HSE06's band edges", "program": "VASP 6.6.1, with our DFT code for the band edges and the permittivity, and pydefect 0.10.1 for the correction"}, "notes": ["Charges from +2 to −2 were calculated, in a supercell of 56 atoms whose images lie 11.6 Å apart. There, at one mean-value k-point, away from Γ, VASP relaxed 16 defect structures with PBEsol, and then, with r²SCAN+rVV10, the best at each charge that the defect held. A relaxation stops, often at its first step in the second functional, once it is predicted to gain under 4 meV more in the first or 8 meV in the second, and that gain is counted. One that runs out of steps may have up to 50 meV left. The size correction (after Kumagai and Oba) uses a static permittivity of 10.2.", "An electron that might trap itself beside it wasn't sought. Only the nearest neighbours are listed, so longer bonds may be left out. HSE06 often makes so wide a gap too narrow, by a few tenths of an eV or, in the widest, by over 2 eV, so levels may lie further from one edge or both than is given, and one just inside the true gap may be missed. The edges' error also passes into the formation energies of charged states, and of those with a shallow or localised carrier.", "The remaining notes are on the crystal's structure and ground state.", "The gap in r²SCAN+rVV10 is typically 20 to 30% too narrow, by our tests."], "caution": "Some of these results are doubtful; see the notes after them.", "structure": {"cell": {"a": 4.373, "c": 42.869}, "sites": [["Sr", "6c", 0, 0, 0.127], ["Sr", "6c", 0, 0, 0.3757], ["Se", "3a", 0, 0, 0], ["Se", "6c", 0, 0, 0.2486], ["S", "3b", 0, 0, 0.5]], "relaxed_in": "r²SCAN+rVV10", "starting_structure": "a calculated one from the Materials Project"}, "values": {"host_band_gap_eV": 3.09, "stable_charges": [0], "transition_levels": [], "formation_energy_with_fermi_level_at_valence_band_top_eV": {"0": -0.03}, "formation_energy_with_fermi_level_in_mid_gap_eV": -0.03, "growth_for_these_energies": {"favours_the_defect": "most", "chemical_potentials_from_elements_at_0_K_eV": {"Se": 0.0, "S": -0.2}, "in_equilibrium_with": ["solid SrS from the Materials Project", "solid SrSe from the Materials Project"]}}, "ground_state": {"method": "r²SCAN+rVV10", "program": "our DFT code", "energy_above_hull_meV_per_atom": 4, "magnetic_order": "none"}, "notes_on_the_results": {"notes": ["Aligned by the mean electrostatic potential, HSE06's valence-band top lies 0.33 eV below r²SCAN+rVV10's, and its conduction-band bottom 0.19 eV above r²SCAN+rVV10's, whose gap is 2.57 eV with the supercell's settings. Unless it is said below, a deep level stays put while those edges move, so its depth changes by that edge's shift.", "The defect is neutral at every Fermi level, with no level in the gap.", "At a charge of 0, it has 6 Sr at 3.09 Å, where S had 6 Sr at 3.04 Å.", "These energies put the crystal 4 meV per atom above its competing phases of other formulas, which is within the functional's error, so it is taken as level with them, which narrows the chemical potentials' range or fixes them.", "With the Fermi level at the valence-band top, the formation energy is 1.76 eV at a charge of +2. By these runs that charge is never stable, and in a larger cell the defect may not keep it.", "When neutral it costs about nothing, so it mixes freely with the host."], "on_the_method": {"known_error": "This sort of defect wasn't checked systematically, but donors' levels deeper than 0.1 eV were 0.4 eV from measured ones on average, and anion vacancies' 0.6 eV; formation energies were 0.5 eV off for Schottky and Frenkel pairs, nearly all in halides, and a like calculation of neutral oxygen vacancies was 0.8 eV off."}}, "run_times": {"this_property": ["Our DFT code, r²SCAN single point, 2 runs (8 atoms): 5 s (49 k-points) and 12 s (196 k-points) on 4 vCPUs (AMD EPYC).", "Our DFT code, r²SCAN single point with band energies, 2 runs (8 atoms, 49 k-points): 9 s (bands at 9 k-points) and 11 s (bands at 41 k-points) on 4 vCPUs (AMD EPYC).", "Our DFT code, HSE06 single point with band energies (8 atoms, 49 k-points, bands at 1 k-point): 26 s on 16 vCPUs (AMD EPYC).", "Our DFT code, r²SCAN single point with band energies (8 atoms, 100 k-points, bands at 4 k-points): 16 s on 4 vCPUs (Intel Xeon).", "Our DFT code, r²SCAN DFPT Γ-point phonons, permittivity and Born charges with their ground state (8 atoms, 49 k-points, further k-points of its own for the field's response): 14 s on 16 vCPUs (AMD EPYC).", "pydefect, finite-size charge corrections, 16 runs: 2 to 4 s each on 4 vCPUs, summing to 42 s.", "Its runs, timed or not, include those on the perfect crystal, and any on an element, but not those behind its hull of competing phases."]}}